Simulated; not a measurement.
{"formula": "Cs3Sm2TbTe6", "space_group": "C2/m", "property": "relaxed structure and formation energy", "method": {"name": "r²SCAN+rVV10", "program": "our DFT code"}, "notes": ["A learned potential took the relaxation's first steps, and DFT finished it. No distortion of lower symmetry was looked for, except any that an order of spins or orbitals brings, so the crystal may be unstable against one.", "The values with spin–orbit coupling rest on a further run, with no atom moved. All the others leave it out. In our tests on six compounds, our DFT code and VASP differed by 0.01 eV per atom on average in the coupling's effect on the formation energy.", "The hull is built from a list of measured and predicted phases of these elements, in the same method. Most of those were relaxed by a learned potential and then loosely by DFT, which in a few left the potential's cell as it was.", "A label such as Cs1 counts that element's sites, in the structure's order.", "The formation energy is relative to bcc Cs, rhombohedral Sm, hcp Tb (taken without spin, though weak 5d moments would lower that metal by about 20 meV per atom in r²SCAN with 4f frozen) and trigonal Te.", "Our list of phases has no other structure of this formula, so none was compared.", "Sm and Tb are calculated as trivalent, with their 4f electrons held in the core, so those moments and levels are left out. Their PAW files are pslibrary's, regenerated with an added f projector that was set by agreement with VASP.", "Holding 4f in the core leaves false steps in formation energy from one lanthanide to the next. The energy above the hull mostly cancels these steps. A frozen 4f shell overstates the lanthanides' contraction. In our r²SCAN tests against measured cells, insulators' volumes were typically 2% too large with Pr or Nd and 1 to 2% too small with Dy to Tm, against 0.5% too large with Y, La or Lu. Sm's empty 4f level may really lie below the conduction band, and narrow the gap.", "The gap in r²SCAN+rVV10 is typically 20 to 30% too narrow, by our tests.", "With spin–orbit coupling a gap in r²SCAN+rVV10 is usually too narrow, so it needn't be nearer the real one than the gap without.", "Its values with spin–orbit coupling are our DFT code's without it, plus the changes that VASP finds in r²SCAN, since our DFT code can't add it with our PAW files that hold 4f electrons in the core."], "values": {"formation_energy_eV_per_atom": -1.677, "energy_above_hull_meV_per_atom": 1, "band_gap_eV": 1.49, "gap_is_direct": false, "least_direct_gap_eV": 2.05, "density_g_per_cm3": 5.66, "volume_Å3_per_atom": 39.73, "magnetic_order_without_4f_moments": "none", "formation_energy_with_spin_orbit_eV_per_atom": -1.664, "band_gap_with_spin_orbit_eV": 1.19, "least_direct_gap_with_spin_orbit_eV": 1.92, "dimensions_of_bonding": 3, "is_polar": false, "nearest_neighbours_Å": {"Tb–Te": 3.11, "Sm–Te": 3.15, "Cs–Te": 3.77}, "neighbours": {"Cs1": "6 Te (4 at 3.77 and 2 at 3.79 Å)", "Cs2": "6 Te (2 at 3.77, 2 at 3.78 and 2 at 3.79 Å)", "Sm": "6 Te at 3.15 Å [SmTe₆ octahedron, angles 86 to 93°]", "Tb": "6 Te (4 at 3.11 and 2 at 3.12 Å) [TbTe₆ octahedron]", "Te1": "1 Tb at 3.12 Å, 2 Sm at 3.15 Å and 3 Cs (2 at 3.78 and 1 at 3.79 Å)", "Te2": "1 Tb at 3.11 Å, 2 Sm at 3.15 Å and 3 Cs (2 at 3.77 and 1 at 3.79 Å)"}, "lowest_mixture_of_other_formulas": [{"formula": "CsSmTe2", "space_group": "R-3m", "share_of_atoms": 0.667, "formation_energy_eV_per_atom": -1.682, "structure_is_by_analogy": true}, {"formula": "CsTbTe2", "space_group": "P6_3/mmc", "share_of_atoms": 0.333, "formation_energy_eV_per_atom": -1.671, "structure_is_by_analogy": true}], "energy_above_that_mixture_meV_per_atom": 1}, "structure": {"cell": {"a": 7.879, "b": 13.647, "c": 9.249, "beta": 106.5}, "sites": [["Cs", "2a", 0, 0, 0], ["Cs", "4g", 0, 0.3319, 0], ["Sm", "4h", 0, 0.1665, 0.5], ["Tb", "2d", 0, 0.5, 0.5], ["Te", "4i", 0.2352, 0, 0.6944], ["Te", "8j", 0.2294, 0.3352, 0.6937]], "relaxed_in": "r²SCAN+rVV10", "before_relaxation": {"source": "a calculated one from the Alexandria database", "space_group": "C2/m", "cell": {"a": 7.986, "b": 13.832, "c": 9.323, "beta": 106.6}, "sites": [["Cs", "2a", 0, 0, 0], ["Cs", "4g", 0, 0.3323, 0], ["Sm", "4h", 0, 0.1666, 0.5], ["Tb", "2d", 0, 0.5, 0.5], ["Te", "4i", 0.2345, 0, 0.6924], ["Te", "8j", 0.2288, 0.3352, 0.6919]]}}, "notes_on_the_results": {"notes": ["Through its 6 Te, Sm shares edges with 3 Sm and 3 Tb. Through its 6 Te, Tb shares edges with 6 Sm. That count leaves out Cs.", "No moments survive from a start with parallel spins.", "The band gap is indirect, from Γ to the zone-boundary point k = (0, 1, 0). The least direct gap lies at a point near k = (0.51, 0.3, −0.45). Here k is in the reciprocal axes of the conventional cell.", "In VASP's r²SCAN, the gap with spin–orbit coupling is 1.24 eV, against 1.53 eV without it. Its band edges weren't searched for again with spin–orbit coupling, so its gap with that may be too wide."], "on_the_method": {"known_error": "On compounds with a large volume per atom in our tests, it missed measured formation enthalpies by 0.06 eV per atom and volumes by 1.7% on average. Its competing phases and elements may have used any of our builds. Put on one zero, their energies agreed within 0.13 meV per atom in nine of ten, but about one magnetic run in fifty ended in another state."}}, "run_times": {"relaxation_and_ground_state": ["The learned potential PET-OMat, first guess at the structure, which DFT may not use (12 atoms): 8 s on 4 vCPUs (Intel Xeon).", "Our DFT code, r²SCAN+rVV10 single point (12 atoms, 3×3×3 k-mesh, spin-polarised): 72 s on 4 vCPUs (Intel Xeon).", "Our DFT code, r²SCAN+rVV10 relaxation, 2 runs (12 atoms): 14 s (3×3×3 k-mesh, 6 steps) and 15 s (100 k-points, 2 steps) on 16 vCPUs (Intel Xeon).", "Our DFT code, r²SCAN+rVV10 single point with band energies, 3 runs (12 atoms, 3×3×3 k-mesh): from 9 s (bands at 65 k-points) to 25 s (bands at 56 k-points) on 16 vCPUs, summing to 48 s."]}}